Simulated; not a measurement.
{"formula": "Ba2MnHfO6", "space_group": "Fm-3m", "property": "phonon spectrum", "method": {"name": "harmonic phonons by finite displacements in r²SCAN+U", "program": "The DFT code for the forces and phonopy 4.13 for the interpolation, with our own scripts for the force constants and sums", "known_error": "In our tests of r²SCAN on magnetic insulators, mostly with a U, the highest optical frequency at Γ, without any longitudinal shift, was typically 1% from the measured one and at worst 35% (17 crystals), and the entropy, which lacks the spins' part, up to 22% too low (4)."}, "notes": ["The force constants are from frozen waves at 4 distinct wavevectors, on a superlattice that is at least 11 Å across.", "Its magnetic state has less symmetry than its space group, as has any distortion that comes with it, which can split modes, and where it makes two kinds of one named point, the softer is listed.", "The LO–TO splitting is from Born charges and ε∞ found by perturbation theory with PBEsol+U, on the crystal as relaxed in PBEsol+U, with a U of 3.9 eV on Mn, so the longitudinal modes and the highest frequency are less sure than the rest.", "The sums over the modes are given whether or not the crystal survives to each temperature, and leave out anharmonicity, thermal expansion and the spins' part.", "An instability between the calculated wavevectors could be missed, as could a weak one to a uniform strain.", "The Debye temperature is that of a Debye spectrum with the same mean frequency, and can lie far from the usual one, which rests on the sound waves.", "The dispersion's lines are in the reciprocal axes of the conventional cell, and run from Γ up to the wave that doubles the primitive cell. A point with * is interpolated, which is least sure for the lowest branches, and can make a real mode imaginary. At ζ = 0 the longitudinal modes have their shift for that direction. The moments make some equivalent directions unlike. Each line is only one of those, and its indices don't say which.", "The values leave out spin–orbit coupling.", "The remaining notes are on the crystal's structure and ground state.", "In our tests on oxides, the gap in r²SCAN with a U missed measured ones by 0.5 eV on average, and was about as often too wide as too narrow.", "r²SCAN+U can choose the wrong magnetic order, or give one to a crystal that really has none."], "caution": "The crystal's structure or ground state is in some doubt; see the notes after the results.", "structure": {"cell": {"a": 8.058}, "sites": [["Ba", "8c", 0.25, 0.25, 0.25], ["Mn", "4a", 0, 0, 0], ["Hf", "4b", 0.5, 0.5, 0.5], ["O", "24e", 0.2409, 0, 0]], "relaxed_in": "r²SCAN+U (U = 1.7 eV on Mn)", "starting_structure": "a calculated one from the Alexandria database"}, "values": {"has_imaginary_modes": false, "highest_frequency_cm-1": 748, "optical_frequencies_at_gamma_cm-1": [133, 133, 133, 148, 148, 148, 179, 179, 179, 223, 224, 224, 307, 307, 308, 369, 369, 369, 411, 411, 411, 481, 481, 482, 519, 519, 748], "frequencies_at_zone_boundary_cm-1": {"L": [92, 92, 105, 113, 113, 122, 171, 171, 185, 218, 218, 236, 257, 257, 275, 276, 349, 349, 379, 379, 395, 395, 443, 474, 500, 500, 509, 509, 692, 732], "X": [97, 97, 108, 109, 109, 144, 148, 148, 158, 202, 247, 247, 251, 297, 298, 307, 307, 335, 354, 354, 408, 408, 422, 457, 461, 461, 488, 528, 675, 720]}, "dispersion_cm-1": {"(ζ, 0, 0)": {"ζ = 0": [0, 0, 0, 133, 133, 133, 148, 148, 148, 179, 179, 179, 224, 224, 300, 307, 307, 308, 369, 369, 411, 411, 411, 445, 481, 481, 519, 519, 640, 748], "ζ = 1/2*": [75, 75, 111, 120, 120, 121, 150, 150, 160, 191, 222, 222, 250, 251, 261, 316, 316, 321, 362, 362, 412, 412, 434, 462, 478, 478, 486, 532, 669, 741], "ζ = 1": [97, 97, 108, 109, 109, 144, 148, 148, 158, 202, 247, 247, 251, 297, 298, 307, 307, 335, 354, 354, 408, 408, 422, 457, 461, 461, 488, 528, 675, 720]}, "(ζ, ζ, 0)": {"ζ = 0": [0, 0, 0, 133, 133, 133, 148, 148, 148, 179, 179, 179, 224, 224, 300, 307, 307, 308, 369, 369, 411, 411, 411, 445, 481, 481, 519, 519, 640, 748], "ζ = 1/2*": [80, 90, 109, 112, 121, 131, 153, 170, 173, 218, 227, 231, 251, 263, 271, 300, 325, 351, 365, 387, 393, 394, 456, 466, 474, 491, 502, 513, 685, 731], "ζ = 1": [97, 97, 108, 109, 109, 144, 148, 148, 158, 202, 247, 247, 251, 297, 298, 307, 307, 335, 354, 354, 408, 408, 422, 457, 461, 461, 488, 528, 675, 720]}, "(ζ, ζ, ζ)": {"ζ = 0": [0, 0, 0, 133, 133, 133, 148, 148, 148, 179, 179, 179, 223, 224, 300, 307, 307, 308, 369, 369, 411, 411, 411, 445, 481, 482, 519, 519, 640, 748], "ζ = 1/4*": [62, 62, 106, 119, 126, 126, 150, 158, 158, 203, 204, 204, 241, 241, 292, 296, 326, 326, 371, 371, 406, 406, 427, 461, 486, 486, 519, 519, 660, 746], "ζ = 1/2": [92, 92, 105, 113, 113, 122, 171, 171, 185, 218, 218, 236, 257, 257, 275, 276, 349, 349, 379, 379, 395, 395, 443, 474, 500, 500, 509, 509, 692, 732]}}, "density_of_states": {"bin_width_cm-1": 40, "percent_of_modes": [0, 2, 14, 9, 6, 8, 9, 7, 7, 8, 5, 10, 7, 2, 0, 0, 1, 3, 2]}, "mean_frequency_cm-1": 313, "mean_frequency_by_element_cm-1": {"Ba": 123, "Mn": 322, "Hf": 160, "O": 400}, "debye_temperature_of_the_mean_frequency_K": 600, "widest_gap_cm-1": 107, "branch_groups": [{"branches": 28, "range_cm-1": [0, 533], "kinetic_energy_percent": {"O": 57, "Ba": 21, "Hf": 11, "Mn": 11}}, {"branches": 1, "range_cm-1": [640, 697], "kinetic_energy_percent": {"O": 95}}, {"branches": 1, "range_cm-1": [709, 748], "kinetic_energy_percent": {"O": 98}}], "zero_point_energy_meV_per_atom": 58.2, "vibrational_free_energy_meV_per_atom": {"50 K": 58, "100 K": 56, "200 K": 46, "298 K": 28, "600 K": -66, "1000 K": -247}, "vibrational_entropy_J_per_K_mol_atoms": {"50 K": 1.3, "100 K": 5.3, "200 K": 14.1, "298 K": 21.5, "600 K": 37.0, "1000 K": 49.3}, "isochoric_heat_capacity_J_per_K_mol_atoms": {"50 K": 3.2, "100 K": 8.9, "200 K": 16.6, "298 K": 20.2, "600 K": 23.5, "1000 K": 24.4}, "isochoric_specific_heat_at_298_K_J_per_g_K": 0.334, "mean_on_site_force_constant_N_per_m": {"Ba": 137, "Mn": 374, "Hf": 332, "O": 171}, "rms_displacement_along_one_axis_at_298_K_Å": {"Ba": 0.067, "Mn": 0.05, "Hf": 0.052, "O": 0.073}, "rms_displacement_along_one_axis_at_0_K_Å": {"Ba": 0.033, "Mn": 0.033, "Hf": 0.026, "O": 0.055}}, "ground_state": {"method": "r²SCAN+U", "program": "dft", "energy_above_hull_meV_per_atom": 47, "magnetic_order": "antiferromagnetic"}, "notes_on_the_results": {"notes": ["The optical frequencies at Γ are without the shift of the longitudinal modes, which takes none above the highest.", "The zone's boundary is listed only where a wave doubles the cell. The softest mode there has 65% of its kinetic energy on Ba and 31% on Hf, and moves the atoms mostly across the wavevector. Ba moves furthest.", "The forces are those of its calculated antiferromagnetic order at 0 K.", "The remaining notes are on the crystal's structure and ground state.", "In rougher runs, whose k-points may differ, another magnetic order lies only 1.9 meV per Mn above the one that is given, and has a gap in r²SCAN+U that is about 0.4 eV narrower."]}, "run_times": {"this_property": ["r²SCAN+U single point (20 atoms, 108 k-points, spin-polarised): 48 s on 4 vCPUs (Intel Xeon).", "r²SCAN+U single point, 34 runs (spin-polarised): from 29 s (20 atoms, 108 k-points) to 2.2 min (40 atoms, 54 k-points) on 16 vCPUs, summing to 43 min.", "PBEsol+U single point, 2 runs (20 atoms, spin-polarised): 15 s (32 k-points) and 34 s (196 k-points) on 4 vCPUs (Intel Xeon).", "PBEsol+U relaxation (20 atoms, 32 k-points, spin-polarised, 5 steps): 20 s on 4 vCPUs (Intel Xeon).", "PBEsol+U single point with band energies, 2 runs (20 atoms, 196 k-points, spin-polarised): 23 s (bands at 46 k-points) and 25 s (bands at 21 k-points) on 16 vCPUs (Intel Xeon).", "PBEsol+U DFPT permittivity and Born charges with their ground state (20 atoms, 64 k-points, further k-points of its own for the field's response, spin-polarised): 94 s on 16 vCPUs (Intel Xeon).", "phonopy, phonon spectrum and thermal properties from given force constants (10 atoms): 6 s on 4 vCPUs (AMD EPYC).", "phonopy, phonon density of states from given force constants (10 atoms): 2 s on 4 vCPUs (AMD EPYC).", "phonopy, phonon dispersion from given force constants (10 atoms): 1 s on 4 vCPUs (AMD EPYC).", "Together these used 12 vCPU-hours."]}}